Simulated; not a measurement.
{"subject": "Diffusion of H along the Σ5 (310)[001] symmetric tilt boundary of Nb (bcc)", "series": ["Solutes and the host's own atoms diffusing along the Σ5 (310)[001] symmetric tilt boundary of Nb (bcc), in which the moving element changes", "Diffusion of H along grain boundaries of Nb (bcc), in which the boundary changes", "Diffusion of H along the Σ5 (310)[001] symmetric tilt boundary of metals, in which the host changes"], "method": "Plane-wave PAW r²SCAN, at a cutoff of 510 eV, with no spin–orbit coupling, zero-point energy, tunnelling or entropy. The periodic cell has 140 sites and one defect, 9.8 Å from its images. Its size is fixed, as are the atoms at its second boundary, 14.8 Å away. The perfect crystal's cell has 128 sites, and meshes that are about as dense. A learned potential proposed the defect's forms and the hops between them, some of several atoms at once, within about 4.5 Å of the boundary. An optimiser of ours then relaxed on r²SCAN's forces the forms that might be lowest, and the forms and saddles of the lowest routes, aiming at 0.03 eV/Å, on 4 k-points and with a Gaussian smearing of 0.25 eV. Those runs had no spin. Hops in which atoms pass from site to site in a ring round the cell were left out. Each relaxed hop was traced from end to end, in steps that move no atom by more than about 0.7 Å, so a short one may have no points but its ends and its top. No frequencies were calculated. Each energy is a single point on 22 k-points, with a search for lower electronic states, extrapolated from a smearing of 0.15 eV. There the program solves a few k-points and interpolates to the rest, and the search's trials take a coarser mesh. The other methods are such single points on r²SCAN's deciding structures, on 22 k-points, scaled to their own volume of Nb: PBEsol (480 eV, lengths × 0.99) and RPBE (480 eV, lengths × 1.0079). Lengths, charges and moments are r²SCAN's. A route is a chain of hops that carries H on without end, at least partly along the named direction, and its migration barrier is its highest point over that defect's lowest form. Each activation energy counts from the lowest state in its own cell, so where the boundary binds the mover it can have a higher one than the crystal and still carry more. An activation energy adds the cost of forming that defect from the lowest state of H in the same cell, with the host's atoms taken from or given to the perfect crystal. H was made to travel only as an interstitial.", "known_errors": "In random cases without a gap, a second search, twice as hard and on another potential, changed the easiest direction's value by 0.03 eV on average (2% of the mean value), and by over 0.1 eV in 4 of 32, and the other direction's by 0.02 eV on average (1% of the mean value), and by over 0.1 eV in 3 of 32. In tests, mostly of metals' grain boundaries, a new search in a cell of about twice the area changed the easiest direction's value by 0.15 eV on average (8% of the mean value), and by over 0.1 eV in 7 of 12, and the other direction's by 0.13 eV on average (6% of the mean value), and by over 0.1 eV in 3 of 11. One ordered boundary or interface at 0 K isn't a real one, which is more disordered and has many routes.", "lab_check": "This sort missed its lab check, of activation energies in metals. Differences between guests in one metal were off by 0.41 eV, or 148% of their measured size. Differences between metals' self-diffusion were off by 0.50 eV, or 54% of their measured size. Most guests' measurements are of the triple product, which includes segregation, and were compared with the route's top over the guest in the perfect crystal. The median of three of our higher-energy boundaries stood for a polycrystal. Each was taken in its easiest direction, though a real polycrystal needs the harder ones too.", "clean_boundary": {"method": "r²SCAN", "crystal": "bcc", "sigma": 5, "disorientation_deg": 36.87, "energy_J_m2": 1.189, "excess_volume_A": 0.21, "work_of_separation_J_m2": 3.65, "roomiest_hole_radius_A": 2.06, "roomiest_hole_radius_in_the_bulk_A": 1.85, "repeat_in_coincidence_cells": 1, "found_by": "A search of 3,073 trials on interatomic potentials, ranked by the learned PET-MAD, varied the grains' slide, the boundary's number of atoms and its repeat, at the crystal's composition. r²SCAN relaxed the lowest candidates, and this is the lowest of those that ended soundly, or the simplest that ties with it. Another form lies within 3% of its energy."}, "doubts": ["Some of these results are doubtful; see the notes after them."], "in_the_perfect_crystal": [{"defect": "H on a site", "searched": {"PET-MAD": {"starts": 5, "forms": 1}, "r²SCAN": {"forms": 1}}, "forms": [{"form": "A", "H": {"neighbours_A": {"Nb": [1.94, 2.25, 2.25, 2.26, 2.26]}, "next_atom_beyond_those_A": 3.66, "Voronoi_volume_A3": 14.3, "from_the_nearest_Nb_site_A": 1.45, "Bader_charge_e": -0.59}, "over_the_lowest_form_eV": {"r²SCAN": 0.0}}], "lowest_form_over_the_lowest_state_of_H_here_eV": {"r²SCAN": 2.5, "PBEsol": 2.51, "RPBE": 2.34}}, {"defect": "H as an interstitial", "searched": {"PET-MAD": {"starts": 18, "forms": 1, "paths": 11}, "r²SCAN": {"forms": 1, "paths": 3}}, "forms": [{"form": "A", "H": {"neighbours_A": {"Nb": [1.92, 1.92, 1.92, 1.92]}, "next_atom_beyond_those_A": 2.99, "Voronoi_volume_A3": 10.1, "Bader_charge_e": -0.7}, "over_the_lowest_form_eV": {"r²SCAN": 0.0}}], "lowest_form_over_the_lowest_state_of_H_here_eV": {"r²SCAN": 0.0, "PBEsol": 0.0, "RPBE": 0.0}, "main_hops": [{"hop": 1, "between_forms": ["A", "A"], "atoms_that_move_A": [["H", 1.16]], "H_at_the_top": {"neighbours_A": {"Nb": [1.86, 1.87, 1.91]}, "next_atom_beyond_those_A": 2.37, "Voronoi_volume_A3": 10.2, "Bader_charge_e": -0.68}, "top_over_its_two_ends_eV": {"r²SCAN": [0.15, 0.15]}, "top_over_the_lowest_form_eV": {"r²SCAN": 0.15}}], "lowest_route_in_any_direction": {"hops_in_a_repeat": 4, "repeat_A": 3.3, "highest_hop": 1, "migration_barrier_eV": {"r²SCAN": 0.15, "PBEsol": 0.15, "RPBE": 0.15}}}], "at_the_boundary": [{"defect": "H on a site", "searched": {"PET-MAD": {"starts": 16, "forms": 4}, "r²SCAN": {"forms": 2}}, "forms": [{"form": "A", "H": {"height_A": 2.26, "neighbours_A": {"Nb": [1.95, 2.08, 2.12, 2.14]}, "next_atom_beyond_those_A": 2.68, "Voronoi_volume_A3": 12.9, "from_the_nearest_Nb_site_A": 1.25, "Bader_charge_e": -0.61}, "over_the_lowest_form_eV": {"r²SCAN": 0.0}}], "lowest_form_over_the_lowest_state_of_H_here_eV": {"r²SCAN": 1.41, "PBEsol": 1.4, "RPBE": 1.3}}, {"defect": "H as an interstitial", "searched": {"PET-MAD": {"starts": 84, "forms": 52, "paths": 828}, "r²SCAN": {"forms": 26, "paths": 4, "further_tops_looked_at": 46}}, "forms": [{"form": "A", "H": {"height_A": 0.3, "neighbours_A": {"Nb": [2.01, 2.12, 2.12, 2.12, 2.38]}, "next_atom_beyond_those_A": 2.93, "Voronoi_volume_A3": 11.4, "Bader_charge_e": -0.62}, "over_the_lowest_form_eV": {"r²SCAN": 0.0}}, {"form": "B", "H": {"height_A": 0.3, "neighbours_A": {"Nb": [2.01, 2.11, 2.12, 2.12, 2.38]}, "next_atom_beyond_those_A": 2.94, "Voronoi_volume_A3": 11.4, "Bader_charge_e": -0.62}, "over_the_lowest_form_eV": {"r²SCAN": 0.0}}, {"form": "C", "H": {"height_A": 1.21, "neighbours_A": {"Nb": [1.97, 1.98, 1.98, 1.99]}, "next_atom_beyond_those_A": 3.06, "Voronoi_volume_A3": 11.8, "Bader_charge_e": -0.67}, "over_the_lowest_form_eV": {"r²SCAN": 0.04}}, {"form": "D", "H": {"height_A": 2.06, "neighbours_A": {"Nb": [1.95, 1.96, 1.96, 1.96]}, "next_atom_beyond_those_A": 2.85, "Voronoi_volume_A3": 10.5, "Bader_charge_e": -0.69}, "over_the_lowest_form_eV": {"r²SCAN": 0.06}}, {"form": "E", "H": {"height_A": 0.04, "neighbours_A": {"Nb": [2.02, 2.08, 2.11, 2.14, 2.27]}, "next_atom_beyond_those_A": 2.97, "Voronoi_volume_A3": 11.3, "Bader_charge_e": -0.63}, "over_the_lowest_form_eV": {"r²SCAN": 0.08}}, {"form": "F", "H": {"height_A": 0.06, "neighbours_A": {"Nb": [2.02, 2.09, 2.12, 2.15, 2.26]}, "next_atom_beyond_those_A": 2.95, "Voronoi_volume_A3": 11.3, "Bader_charge_e": -0.62}, "over_the_lowest_form_eV": {"r²SCAN": 0.08}}], "lowest_form_over_the_lowest_state_of_H_here_eV": {"r²SCAN": 0.0, "PBEsol": 0.0, "RPBE": 0.0}, "main_hops": [{"hop": 1, "between_forms": ["A", "E"], "atoms_that_move_A": [["H", 1.1]], "H_at_the_top": {"height_A": 0.21, "neighbours_A": {"Nb": [2.1, 2.1, 2.12, 2.43, 2.45, 2.56, 2.61]}, "next_atom_beyond_those_A": 3.38, "Voronoi_volume_A3": 11.5, "Bader_charge_e": -0.59}, "top_over_its_two_ends_eV": {"r²SCAN": [0.13, 0.05]}, "top_over_the_lowest_form_eV": {"r²SCAN": 0.13}}, {"hop": 2, "between_forms": ["F", "A"], "atoms_that_move_A": [["H", 1.95]], "H_at_the_top": {"height_A": 0.42, "neighbours_A": {"Nb": [1.97, 2.0, 2.08, 2.26]}, "next_atom_beyond_those_A": 2.7, "Voronoi_volume_A3": 12.3, "Bader_charge_e": -0.62}, "top_over_its_two_ends_eV": {"r²SCAN": [0.15, 0.23]}, "top_over_the_lowest_form_eV": {"r²SCAN": 0.23}}], "lowest_route_along_[001]": {"hops_in_a_repeat": 6, "repeat_A": {"[001]": 1.65, "[1-30]": 5.22}, "highest_hop": 2, "migration_barrier_eV": {"r²SCAN": 0.23, "PBEsol": 0.26, "RPBE": 0.21}}, "lowest_route_along_[1-30]": {"hops_in_a_repeat": 6, "repeat_A": {"[001]": 1.65, "[1-30]": 5.22}, "highest_hop": 2, "migration_barrier_eV": {"r²SCAN": 0.23, "PBEsol": 0.26, "RPBE": 0.21}}}], "result": {"in the perfect crystal": {"carried_in_r²SCAN_by": "H as an interstitial", "activation_energy_eV": {"r²SCAN": 0.15, "PBEsol": 0.15, "RPBE": 0.15}}, "along [001]": {"carried_in_r²SCAN_by": "H as an interstitial", "activation_energy_eV": {"r²SCAN": 0.23, "PBEsol": 0.26, "RPBE": 0.21}}, "along [1-30]": {"carried_in_r²SCAN_by": "H as an interstitial", "activation_energy_eV": {"r²SCAN": 0.23, "PBEsol": 0.26, "RPBE": 0.21}}, "segregation_energy_eV_negative_if_bound": {"r²SCAN": -0.04, "PBEsol": -0.1, "RPBE": -0.05}, "easiest_top_over_the_lowest_state_in_the_perfect_crystal_eV": {"r²SCAN": 0.19, "PBEsol": 0.16, "RPBE": 0.16}, "easiest_direction_less_the_perfect_crystal_eV": {"r²SCAN": 0.08, "PBEsol": 0.11, "RPBE": 0.06}, "agreement": "The methods agree on the sign. In r²SCAN, PBEsol and RPBE the activation energy is higher along the boundary. They span 0.05 eV, or 45% of the largest.", "with_the_segregation_energy_counted": {"about": "That difference plus the segregation energy is the change in the activation energy of the flux of H, while it's dilute and in equilibrium with the perfect crystal. A strongly bound one soon fills its sites, and then gains less.", "easiest_direction_less_the_perfect_crystal_eV": {"r²SCAN": 0.04, "PBEsol": 0.01, "RPBE": 0.01}, "agreement": "In r²SCAN, PBEsol and RPBE the difference is within 0.05 eV of zero."}, "log10_rates": {"about": "The common logarithm of (kT/h) exp(−E/kT), per second, with that activation energy as E. The prefactor is assumed, and entropies and correlation are left out, so it may be off by a few powers of ten.", "at_100_C": {"easiest direction": {"r²SCAN": 9.8, "PBEsol": 9.4, "RPBE": 10.1, "spread": 0.7}, "perfect crystal": {"r²SCAN": 10.9, "PBEsol": 10.9, "RPBE": 10.9, "spread": 0.0}}, "at_400_C": {"easiest direction": {"r²SCAN": 11.4, "PBEsol": 11.2, "RPBE": 11.6, "spread": 0.4}, "perfect crystal": {"r²SCAN": 12.0, "PBEsol": 12.0, "RPBE": 12.0, "spread": 0.0}}}}, "structures": {"of": "H as an interstitial, at the boundary, relaxed in r²SCAN", "cell_A": [[8.2586, 5.2232, 0.0], [-8.2586, 5.2232, 0.0], [0.0, 0.0, 29.6708]], "boundary_at_z_A": 14.84, "symbols": "Nb Nb Nb Nb Nb Nb Nb Nb Nb Nb Nb Nb Nb Nb Nb Nb Nb Nb Nb Nb Nb Nb Nb Nb Nb Nb Nb Nb Nb Nb Nb Nb Nb Nb Nb Nb Nb Nb Nb Nb Nb Nb Nb Nb Nb Nb Nb Nb Nb Nb Nb Nb Nb Nb Nb Nb Nb Nb Nb Nb Nb Nb Nb Nb Nb Nb Nb Nb Nb Nb Nb Nb Nb Nb Nb Nb Nb Nb Nb Nb Nb Nb Nb Nb Nb Nb Nb Nb Nb Nb Nb Nb Nb Nb Nb Nb Nb Nb Nb Nb Nb Nb Nb Nb Nb Nb Nb Nb Nb Nb Nb Nb Nb Nb Nb Nb Nb Nb Nb Nb Nb Nb Nb Nb Nb Nb Nb Nb Nb Nb Nb Nb Nb Nb Nb Nb Nb Nb Nb Nb H", "lowest_form_A": [[-3.14, 6.04, 0.52], [-1.2, 8.1, 1.77], [-2.02, 5.48, 27.9], [-2.32, 8.65, 29.15], [0.16, 6.04, 0.52], [2.11, 8.1, 1.77], [1.28, 5.48, 27.9], [0.99, 8.65, 29.15], [1.81, 0.82, 0.52], [3.76, 2.87, 1.77], [2.93, 0.26, 27.9], [2.64, 3.43, 29.15], [3.46, 6.04, 0.52], [5.41, 8.1, 1.77], [4.59, 5.48, 27.9], [4.29, 8.65, 29.15], [6.77, 6.04, 0.52], [8.72, 8.1, 1.77], [7.89, 5.48, 27.9], [7.59, 8.65, 29.15], [-2.89, 10.19, 2.69], [-2.9, 7.02, 3.77], [-1.22, 9.14, 4.8], [-4.53, 6.0, 5.85], [-2.86, 8.1, 6.9], [-1.2, 10.18, 7.93], [-1.19, 7.05, 8.98], [-2.84, 9.14, 10.04], [-2.82, 6.04, 11.05], [-1.17, 8.09, 12.14], [-2.88, 10.21, 13.08], [-2.44, 6.88, 14.33], [-1.72, 9.6, 15.35], [-3.76, 7.58, 16.55], [-2.08, 5.5, 17.55], [-2.04, 8.65, 18.6], [-3.72, 6.54, 19.63], [-0.4, 9.66, 20.69], [-2.06, 7.57, 21.74], [-3.72, 5.49, 22.77], [-3.72, 8.62, 23.82], [-2.06, 6.52, 24.87], [-2.08, 9.63, 25.9], [-3.72, 7.58, 26.98], [0.42, 10.19, 2.69], [0.4, 7.01, 3.76], [2.08, 9.13, 4.8], [-1.23, 6.0, 5.85], [0.44, 8.1, 6.9], [2.1, 10.18, 7.93], [2.11, 7.04, 8.97], [0.46, 9.14, 10.04], [0.49, 6.04, 11.04], [2.1, 8.09, 12.12], [0.4, 10.16, 13.1], [0.75, 6.98, 14.33], [1.6, 9.57, 15.35], [-0.43, 7.56, 16.61], [1.23, 5.48, 17.55], [1.26, 8.65, 18.63], [-0.41, 6.53, 19.65], [2.9, 9.66, 20.69], [1.24, 7.56, 21.75], [-0.42, 5.48, 22.77], [-0.42, 8.62, 23.82], [1.24, 6.52, 24.87], [1.22, 9.63, 25.9], [-0.41, 7.58, 26.98], [2.07, 4.96, 2.69], [2.05, 1.79, 3.77], [3.73, 3.91, 4.8], [0.43, 0.78, 5.85], [2.1, 2.87, 6.91], [3.75, 4.95, 7.93], [3.76, 1.83, 8.99], [2.12, 3.91, 10.04], [2.14, 0.82, 11.08], [3.8, 2.86, 12.17], [2.07, 4.94, 13.03], [2.37, 1.72, 14.32], [3.04, 4.47, 15.39], [1.19, 2.36, 16.58], [2.9, 0.27, 17.53], [2.92, 3.42, 18.57], [1.24, 1.31, 19.64], [4.55, 4.43, 20.68], [2.9, 2.35, 21.73], [1.24, 0.26, 22.77], [1.23, 3.4, 23.82], [2.89, 1.3, 24.87], [2.87, 4.4, 25.9], [1.24, 2.35, 26.98], [3.72, 10.19, 2.69], [3.7, 7.01, 3.76], [5.38, 9.13, 4.8], [2.08, 6.0, 5.85], [3.74, 8.1, 6.9], [5.4, 10.18, 7.92], [5.42, 7.04, 8.98], [3.76, 9.14, 10.02], [3.8, 6.03, 11.06], [5.4, 8.07, 12.12], [3.74, 10.15, 13.04], [3.92, 7.05, 14.3], [4.82, 9.62, 15.36], [2.88, 7.56, 16.65], [4.57, 5.46, 17.52], [4.57, 8.65, 18.63], [2.89, 6.52, 19.65], [6.2, 9.65, 20.69], [4.55, 7.56, 21.75], [2.89, 5.48, 22.77], [2.89, 8.61, 23.82], [4.55, 6.52, 24.87], [4.52, 9.63, 25.91], [2.89, 7.58, 26.98], [7.02, 10.19, 2.69], [7.01, 7.01, 3.77], [8.69, 9.13, 4.8], [5.38, 6.01, 5.85], [7.05, 8.1, 6.9], [8.71, 10.17, 7.92], [8.72, 7.04, 8.99], [7.07, 9.14, 10.02], [7.09, 6.03, 11.09], [8.74, 8.06, 12.15], [7.06, 10.12, 13.01], [7.25, 7.03, 14.31], [8.0, 9.68, 15.4], [6.17, 7.55, 16.63], [7.88, 5.48, 17.52], [7.88, 8.64, 18.6], [6.2, 6.53, 19.64], [9.51, 9.65, 20.69], [7.85, 7.57, 21.74], [6.2, 5.48, 22.77], [6.19, 8.62, 23.82], [7.85, 6.52, 24.87], [7.82, 9.63, 25.91], [6.19, 7.58, 26.98], [4.05, 2.81, 14.53]], "top_of_the_easiest_route_A": [[-3.14, 6.04, 0.52], [-1.2, 8.1, 1.77], [-2.02, 5.48, 27.9], [-2.32, 8.65, 29.15], [0.16, 6.04, 0.52], [2.11, 8.1, 1.77], [1.28, 5.48, 27.9], [0.99, 8.65, 29.15], [1.81, 0.82, 0.52], [3.76, 2.87, 1.77], [2.93, 0.26, 27.9], [2.64, 3.43, 29.15], [3.46, 6.04, 0.52], [5.41, 8.1, 1.77], [4.59, 5.48, 27.9], [4.29, 8.65, 29.15], [6.77, 6.04, 0.52], [8.72, 8.1, 1.77], [7.89, 5.48, 27.9], [7.59, 8.65, 29.15], [-2.89, 10.19, 2.69], [-2.91, 7.02, 3.76], [-1.23, 9.14, 4.79], [-4.54, 6.02, 5.85], [-2.88, 8.11, 6.9], [-1.22, 10.19, 7.91], [-1.2, 7.06, 8.98], [-2.87, 9.16, 10.02], [-2.84, 6.05, 11.09], [-1.24, 8.12, 12.1], [-2.86, 10.17, 13.01], [-2.86, 7.08, 14.24], [-1.78, 9.61, 15.35], [-3.67, 7.49, 16.68], [-2.01, 5.43, 17.53], [-2.02, 8.65, 18.64], [-3.7, 6.51, 19.66], [-0.39, 9.65, 20.7], [-2.04, 7.55, 21.76], [-3.7, 5.47, 22.77], [-3.71, 8.61, 23.82], [-2.05, 6.52, 24.87], [-2.08, 9.62, 25.91], [-3.72, 7.57, 26.98], [0.41, 10.19, 2.69], [0.4, 7.02, 3.77], [2.08, 9.14, 4.8], [-1.23, 6.02, 5.85], [0.43, 8.11, 6.9], [2.09, 10.2, 7.91], [2.1, 7.07, 8.99], [0.45, 9.16, 10.0], [0.48, 6.07, 11.13], [2.13, 8.12, 12.15], [0.42, 10.18, 12.99], [0.4, 7.15, 14.22], [1.31, 9.74, 15.41], [-0.45, 7.54, 16.65], [1.29, 5.46, 17.55], [1.3, 8.63, 18.58], [-0.39, 6.53, 19.65], [2.91, 9.64, 20.68], [1.26, 7.56, 21.73], [-0.39, 5.48, 22.77], [-0.41, 8.61, 23.82], [1.25, 6.52, 24.87], [1.22, 9.62, 25.9], [-0.41, 7.58, 26.98], [2.07, 4.97, 2.69], [2.05, 1.8, 3.76], [3.72, 3.92, 4.8], [0.42, 0.8, 5.84], [2.08, 2.89, 6.9], [3.74, 4.97, 7.94], [3.75, 1.84, 8.98], [2.09, 3.95, 10.06], [2.12, 0.83, 11.04], [3.69, 2.9, 12.11], [2.06, 5.02, 13.19], [2.25, 1.86, 14.27], [3.36, 4.23, 15.37], [1.28, 2.31, 16.66], [2.91, 0.2, 17.53], [2.93, 3.41, 18.65], [1.25, 1.29, 19.66], [4.56, 4.43, 20.69], [2.91, 2.33, 21.76], [1.24, 0.25, 22.77], [1.24, 3.38, 23.82], [2.9, 1.29, 24.87], [2.88, 4.4, 25.9], [1.24, 2.35, 26.98], [3.72, 10.19, 2.69], [3.7, 7.02, 3.77], [5.38, 9.14, 4.8], [2.07, 6.02, 5.86], [3.74, 8.11, 6.9], [5.4, 10.2, 7.93], [5.4, 7.07, 8.97], [3.75, 9.16, 10.02], [3.76, 6.07, 11.08], [5.45, 8.13, 12.13], [3.68, 10.18, 13.06], [4.28, 6.91, 14.31], [4.79, 9.59, 15.36], [2.8, 7.53, 16.45], [4.56, 5.48, 17.51], [4.57, 8.63, 18.55], [2.91, 6.53, 19.61], [6.21, 9.65, 20.69], [4.56, 7.56, 21.72], [2.9, 5.48, 22.77], [2.9, 8.61, 23.81], [4.55, 6.52, 24.87], [4.53, 9.62, 25.9], [2.89, 7.58, 26.98], [7.02, 10.19, 2.69], [7.0, 7.02, 3.76], [8.68, 9.14, 4.8], [5.38, 6.01, 5.84], [7.04, 8.12, 6.9], [8.7, 10.21, 7.96], [8.71, 7.08, 8.97], [7.06, 9.18, 10.04], [7.07, 6.08, 11.01], [8.69, 8.15, 12.13], [6.97, 10.22, 13.15], [7.45, 6.99, 14.34], [8.26, 9.57, 15.37], [6.21, 7.57, 16.58], [7.85, 5.48, 17.56], [7.88, 8.65, 18.62], [6.2, 6.53, 19.63], [9.52, 9.66, 20.7], [7.86, 7.56, 21.75], [6.2, 5.48, 22.76], [6.2, 8.61, 23.82], [7.85, 6.52, 24.87], [7.83, 9.62, 25.91], [6.2, 7.58, 26.98], [2.33, 6.67, 14.42]]}, "notes_on_the_results": {"doubts": ["For H on a site, at the boundary: in its lowest form the two sides have sheared by 0.4 Å, which one defect couldn't do to a wide boundary, so its energy depends on the cell's coverage."]}, "run_times": ["search for forms and paths on the learned potential PET-MAD, 15 runs (128 to 141 atoms): 2 to 224 s each on 8 vCPUs (AMD EPYC, Intel Xeon).", "search for forms and paths on the learned potential PET-MAD (141 atoms): 5,338 s on 16 vCPUs (AMD EPYC).", "force constants on the learned potential PET-MAD, from which DFT's optimiser starts, 13 runs (140 to 141 atoms): 33 to 120 s each on 8 vCPUs (AMD EPYC, Intel Xeon).", "r²SCAN relaxations of forms, paths and saddles in the DFT code, 14 runs (140 to 141 atoms): 29 to 255 s each on one H100.", "r²SCAN single point, with a search for lower electronic states, in the DFT code, 12 runs (128 to 141 atoms): 36 to 62 s each on one H100.", "PBEsol stresses of the perfect crystal, for its lattice, in the DFT code (1 atoms): 9 s on 16 vCPUs (AMD EPYC).", "PBEsol single point, with a search for lower electronic states, in the DFT code, 9 runs (128 to 141 atoms): 15 to 31 s each on one H100.", "RPBE stresses of the perfect crystal, for its lattice, in the DFT code (1 atoms): 7 s on 16 vCPUs (AMD EPYC).", "RPBE single point, with a search for lower electronic states, in the DFT code, 9 runs (128 to 141 atoms): 18 to 38 s each on one H100.", "r²SCAN single point, with a search for lower electronic states, in the DFT code, 2 runs (128 to 140 atoms): 33 to 46 s each on one H200.", "r²SCAN relaxations of forms, paths and saddles in the DFT code, 5 runs (128 to 129 atoms): 348 to 1,616 s each on 8 vCPUs (AMD EPYC 9755)."]}